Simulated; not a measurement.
{"formula": "AgBi2SbTe4", "space_group": "P2/m", "property": "orbital make-up of the electronic states", "method": {"name": "r²SCAN+rVV10, with Löwdin's projections of the states", "program": "our DFT code", "known_error": "In our tests on 61 crystals, our DFT code and VASP agreed within 0.05 eV on a centre and 1 point on a share nine times in ten, but another choice of orbitals often changes a share by 10 to 60% of itself, and typically moves a centre by 0.1 eV, or by 0.3 for an early metal's d and 0.7 for a metal's p."}, "notes": ["Our DFT code projects the states on free atoms' orbitals, made orthogonal by Löwdin's method, and our own script averages over energy, so counts and shares are approximate.", "A shell's centre is the mean energy of the middle 80% of its filled states, over all its element's atoms, and its marks are the means around their 10% and 90% points. Its count includes its share of the bonds, so a formally empty shell has one too.", "Energies are from the Fermi level, and states are counted down to −12 eV, or −17 for Bi 6s, Bi 6p, Sb 5s, Sb 5p, Te 5s and Te 5p. A shell may have gaps between its marks, so its centre is a mean and needn't be a level. Weight in a distant band can pull a mark far out, and the centre too.", "Densities of states are of both spins, and are converged to about 5%, except beside narrow peaks and in dips. Those at the Fermi level are averaged over about 0.1 eV, so beside a steep edge they take in its tail.", "The rest of the states lies in shells that aren't named, such as most elements' outer s, or in no orbital, as between the atoms. Most metals' empty p shells aren't projected on, so their neighbours' counts and shares take in part of that weight.", "These states are calculated without spin–orbit coupling, which would split Bi 6p, Sb 5p and Te 5p."], "caution": "The crystal's structure or ground state is in some doubt; see the notes after the results.", "structure": {"cell": {"a": 7.647, "b": 4.333, "c": 7.742, "beta": 108.35}, "sites": [["Ag", "1a", 0, 0, 0], ["Bi", "1f", 0, 0.5, 0.5], ["Bi", "1g", 0.5, 0, 0.5], ["Sb", "1e", 0.5, 0.5, 0], ["Te", "2m", 0.2486, 0, 0.7613], ["Te", "2n", 0.2414, 0.5, 0.2361]], "relaxed_in": "r²SCAN+rVV10", "starting_structure": "a calculated one from the Alexandria database"}, "values": {"filled_shells": {"Ag 4d": {"electrons_per_atom": 9.9, "centre_eV": -4.55, "lower_mark_eV": -5.2, "upper_mark_eV": -3.3}, "Bi 6s": {"electrons_per_atom": 2.0, "centre_eV": -11.34, "lower_mark_eV": -13.5, "upper_mark_eV": -5.9}, "Bi 6p": {"electrons_per_atom": 2.8, "centre_eV": -3.61, "lower_mark_eV": null, "upper_mark_eV": -0.5}, "Sb 5s": {"electrons_per_atom": 1.9, "centre_eV": -9.23, "lower_mark_eV": -12.5, "upper_mark_eV": -3.1}, "Sb 5p": {"electrons_per_atom": 3.0, "centre_eV": -3.62, "lower_mark_eV": null, "upper_mark_eV": -0.3}, "Te 5s": {"electrons_per_atom": 1.9, "centre_eV": -11.76, "lower_mark_eV": -13.3, "upper_mark_eV": -7.4}, "Te 5p": {"electrons_per_atom": 4.3, "centre_eV": -3.42, "lower_mark_eV": -6.3, "upper_mark_eV": -1.5}}, "states_at_the_fermi_level_per_eV_per_atom": 0.5, "mean_states_per_eV_per_atom_in_ranges_from_the_fermi_level": {"−1.5 to 0 eV": 0.33, "−0.3 to 0 eV": 0.55, "0 to 0.3 eV": 0.41, "0 to 1.5 eV": 0.55}, "shares_at_the_fermi_level_percent": {"Bi 6p": 40, "Sb 5p": 23, "Te 5p": 20, "Te 5s": 5, "Bi 6s": 1, "Sb 5s": 1, "the rest": 11}, "states_at_the_fermi_level_per_eV_per_atom_of_its_element": {"Ag 4d": 0.019, "Bi 6s": 0.012, "Bi 6p": 0.81, "Sb 5s": 0.023, "Sb 5p": 0.91, "Te 5s": 0.055, "Te 5p": 0.2}}, "ground_state": {"method": "r²SCAN+rVV10", "program": "our DFT code", "energy_above_hull_meV_per_atom": 103, "magnetic_order": "none"}, "notes_on_the_results": {"notes": ["Part of Bi 6p lies far down, among the s bands, which pull its lower mark down to −8.9 eV, so that isn't given as a value.", "Part of Sb 5p lies far down, among the s bands, which pull its lower mark down to −9.0 eV, so that isn't given as a value.", "Within 1.5 eV of the Fermi level the density of states, per eV and atom and averaged over about 0.1 eV, is highest (0.66) at +1.15 eV. Within 1.5 eV of the Fermi level it is lowest (0.014) at −0.85 eV.", "The remaining notes are on the crystal's structure and ground state.", "Spin–orbit coupling takes the ground state's density of states at the Fermi level from 0.50 to 0.30 per eV per atom. So large a change may come from a sharp peak, and is then unreliable."]}, "run_times": {"this_property": ["Our DFT code, r²SCAN+rVV10 single point with density of states (8 atoms, 200 k-points, 1,215-point k-mesh for the density of states): 41 s on 16 vCPUs (AMD EPYC)."]}}